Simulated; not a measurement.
{"conductor": "Rh (fcc)", "space_group": "Fm-3m (225)", "shape": "a free-standing (111) film", "atoms_in_the_bare_cut's_repeat": "Rh18", "nominal_thickness_nm_at_r²SCAN's_lattice": 3.95, "series": ["The (111) films of Rh (fcc)"], "about": "The ballistic conductance counts the channels that are open along the current, with the atoms at rest. It's the most that this perfect periodic structure could pass, with ideal contacts, and isn't a resistivity: a real line conducts far less once it's longer than a mean free path, and roughness can scatter its surface's states most.", "method": "Plane-wave PAW DFT in VASP, in r²SCAN, PBEsol, RPBE and PBEsol+SOC, at 450 eV, with the datasets Rh_pv, about 15 Å of vacuum and no dipole correction. The structure is r²SCAN's, and in PBEsol and RPBE it's scaled evenly to that method's own bulk volume, without being relaxed again. PBEsol+SOC adds spin–orbit coupling to PBEsol's converged potential, without further self-consistency. The self-consistent run, which gives the work function, has a Gaussian smearing of 0.06 eV, and k-points that span 60 Å or more. In its fixed potential we took the bands and their slopes at 114 k-points in r²SCAN. Our own script then continued each level linearly across its cell of that mesh, found the chemical potential at 300 K, and averaged the number of open channels over the electrons' energies. The bulk's values are calculated likewise, along the same direction. The nominal thickness is that of a layer that holds the conductor's atoms at the bulk's mean volume for an atom. The excess energy is at 0 K, over as much of the bulk crystal as its atoms make. 1 fΩ m² is 10⁻¹⁵ Ω m², and one quantum is 77.5 µS.", "structure_found_by": "It's a flat cut through the crystal. It keeps r²SCAN's bulk lattice along its plane, in the shortest repeat. PBEsol relaxed all its atoms, both as cut and from a shaken start with no symmetry. The shaken one ended no lower, to within 7 meV, so r²SCAN then relaxed the other. Longer repeats and other packings weren't searched, so it needn't be the lowest form, and a real film might reconstruct or break up. r²SCAN's relaxation has 0.1 eV of smearing, and k-points that span 40 Å or more. With those it also tried a start with parallel moments and one with mixed signs. The cell is 0.013 eV lower with moments, so it was relaxed again with them, and the other methods start from those. Each method's final run also started from larger moments, whose state is taken, with no further relaxation, if it's over 3 meV lower. Another magnetic order may be lower still.", "tests": "Our sums gave free electrons' exact conductance within 1% in one, two and three dimensions, but they can miscount at a node or a small gap, usually upwards, unless the mesh there is very fine. Several metals' bulk conductances are within about 1% of those that a second code, our DFT code, gave by another method, and CoSi's and CuAl2's within 3%. A finer mesh moved most tested bulks' by at most about 1%. In seven films, of Cu, Ru, Mo, NiAl, MoP, CoSi and NbAs, a cutoff of 600 eV, 5 Å more vacuum, denser k-points or a finer mesh for the bands moved r²SCAN's conductance by at most 1.1%, its excess energy by 0.4% and its work function by 0.03 eV (0.7%). ", "lab_check": "The conductance hasn't been checked against measurements. The work functions missed our check, on 24 clean faces of ten elements, in films of 1.5 nm or more, against Derry, Kern and Worth's recommended values (as arXiv:1902.07811 quotes them). On average r²SCAN's were 0.28 eV (5.9%) off, PBEsol's 0.20 eV (4.2%) and RPBE's 0.41 eV (8.7%), mostly too low, where our mark was 5%. Their changes between faces were 38 to 43% off, against a mark of 35%, though about 89% had the right sign.", "doubts": ["Some of these results are doubtful; see the notes after them."], "results": {"r²SCAN": {"ballistic_conductance_along": {"[10-1]": {"in_quanta_of_2e2_over_h_per_nm_of_width": 93.2, "per_area_of_the_cross_section_per_fOhm_m2": 1.83, "the_bulk's_per_fOhm_m2": 2.31, "over_the_bulk's": 0.79, "quanta_with_the_chemical_potential_shifted_by_eV": {"-0.2": 96.9, "-0.1": 94.8, "+0.1": 94.1, "+0.2": 94.8}, "percent_in_the_up_spin": 50, "conductivity_over_the_bulk's_if_all_states_had_one_lifetime": 0.665}, "[1-21]": {"in_quanta_of_2e2_over_h_per_nm_of_width": 91.1, "per_area_of_the_cross_section_per_fOhm_m2": 1.79, "the_bulk's_per_fOhm_m2": 2.31, "over_the_bulk's": 0.774, "quanta_with_the_chemical_potential_shifted_by_eV": {"-0.2": 94.6, "-0.1": 92.5, "+0.1": 92.0, "+0.2": 92.5}, "percent_in_the_up_spin": 50, "conductivity_over_the_bulk's_if_all_states_had_one_lifetime": 0.665}}, "density_of_states_at_the_chemical_potential_per_eV_and_atom_of_the_conductor": 1.27, "the_bulk's_density_of_states": 1.23, "work_function_eV": 5.13, "excess_energy_eV_per_atom": 0.096, "excess_energy_per_nominal_surface_J_m2": 2.22, "moments_in_the_atoms'_spheres_muB": {"least": -0.06, "most": 0.28, "sum": 0.68}}, "PBEsol": {"lengths_scaled_by": 0.9935, "ballistic_conductance_along": {"[10-1]": {"in_quanta_of_2e2_over_h_per_nm_of_width": 94.2, "per_area_of_the_cross_section_per_fOhm_m2": 1.86, "the_bulk's_per_fOhm_m2": 2.33, "over_the_bulk's": 0.799, "quanta_with_the_chemical_potential_shifted_by_eV": {"-0.2": 97.9, "-0.1": 95.4, "+0.1": 95.6, "+0.2": 95.3}, "conductivity_over_the_bulk's_if_all_states_had_one_lifetime": 0.667}, "[1-21]": {"in_quanta_of_2e2_over_h_per_nm_of_width": 91.6, "per_area_of_the_cross_section_per_fOhm_m2": 1.81, "the_bulk's_per_fOhm_m2": 2.32, "over_the_bulk's": 0.779, "quanta_with_the_chemical_potential_shifted_by_eV": {"-0.2": 95.4, "-0.1": 92.8, "+0.1": 93.2, "+0.2": 93.2}, "conductivity_over_the_bulk's_if_all_states_had_one_lifetime": 0.667}}, "density_of_states_at_the_chemical_potential_per_eV_and_atom_of_the_conductor": 1.3, "the_bulk's_density_of_states": 1.24, "work_function_eV": 5.29, "excess_energy_eV_per_atom": 0.103, "excess_energy_per_nominal_surface_J_m2": 2.41, "moments_in_the_atoms'_spheres_muB": "none"}, "RPBE": {"lengths_scaled_by": 1.0128, "ballistic_conductance_along": {"[10-1]": {"in_quanta_of_2e2_over_h_per_nm_of_width": 92.5, "per_area_of_the_cross_section_per_fOhm_m2": 1.79, "the_bulk's_per_fOhm_m2": 2.26, "over_the_bulk's": 0.792, "quanta_with_the_chemical_potential_shifted_by_eV": {"-0.2": 96.8, "-0.1": 94.8, "+0.1": 93.7, "+0.2": 93.5}, "conductivity_over_the_bulk's_if_all_states_had_one_lifetime": 0.66}, "[1-21]": {"in_quanta_of_2e2_over_h_per_nm_of_width": 89.9, "per_area_of_the_cross_section_per_fOhm_m2": 1.74, "the_bulk's_per_fOhm_m2": 2.26, "over_the_bulk's": 0.771, "quanta_with_the_chemical_potential_shifted_by_eV": {"-0.2": 94.6, "-0.1": 92.3, "+0.1": 91.3, "+0.2": 91.2}, "conductivity_over_the_bulk's_if_all_states_had_one_lifetime": 0.66}}, "density_of_states_at_the_chemical_potential_per_eV_and_atom_of_the_conductor": 1.45, "the_bulk's_density_of_states": 1.38, "work_function_eV": 4.95, "excess_energy_eV_per_atom": 0.079, "excess_energy_per_nominal_surface_J_m2": 1.78, "moments_in_the_atoms'_spheres_muB": "none"}, "PBEsol+SOC": {"lengths_scaled_by": 0.9935, "ballistic_conductance_along": {"[10-1]": {"in_quanta_of_2e2_over_h_per_nm_of_width": 93.1, "per_area_of_the_cross_section_per_fOhm_m2": 1.84, "the_bulk's_per_fOhm_m2": 2.28, "over_the_bulk's": 0.804, "quanta_with_the_chemical_potential_shifted_by_eV": {"-0.2": 96.6, "-0.1": 93.9, "+0.1": 93.6, "+0.2": 94.4}, "conductivity_over_the_bulk's_if_all_states_had_one_lifetime": 0.667}, "[1-21]": {"in_quanta_of_2e2_over_h_per_nm_of_width": 90.5, "per_area_of_the_cross_section_per_fOhm_m2": 1.79, "the_bulk's_per_fOhm_m2": 2.28, "over_the_bulk's": 0.784, "quanta_with_the_chemical_potential_shifted_by_eV": {"-0.2": 93.8, "-0.1": 91.1, "+0.1": 91.2, "+0.2": 92.2}, "conductivity_over_the_bulk's_if_all_states_had_one_lifetime": 0.667}}, "density_of_states_at_the_chemical_potential_per_eV_and_atom_of_the_conductor": 1.31, "the_bulk's_density_of_states": 1.24}}, "agreement_on_the_conductance_per_area": {"[10-1]": {"range_across_methods_as_percent_of_their_mean": 4, "it_is": "below the bulk's in every method"}, "[1-21]": {"range_across_methods_as_percent_of_their_mean": 4, "it_is": "below the bulk's in every method"}}, "inside_the_film": {"about": "In r²SCAN. The shares of the conductance along [10-1] weigh each state by its projections on the atoms' spheres, which favour d orbitals.", "layers": 18, "spacings_of_the_top_layers_in_the_bulk_and_here_A": [[2.197, 2.157], [2.197, 2.18], [2.197, 2.205]], "percent_of_the_conductance_by_layer_from_the_top": [["Rh", 6.2], ["Rh", 5.9], ["Rh", 5.2], ["Rh", 5.4], ["Rh", 5.5], ["Rh", 5.5], ["Rh", 5.4], ["Rh", 5.4], ["Rh", 5.5], ["Rh", 5.5], ["Rh", 5.4], ["Rh", 5.4], ["Rh", 5.5], ["Rh", 5.5], ["Rh", 5.4], ["Rh", 5.2], ["Rh", 5.9], ["Rh", 6.2]], "surface_states": {"about": "States with over three quarters of their weight within 5 Å of the outermost atoms. We haven't tested which of them are topological.", "percent_of_the_conductance": 2, "percent_of_the_atoms_that_lie_there": 33}}, "structure_in_r²SCAN": {"repeat_A": [[2.6902, 0.0, 0.0], [1.3451, 2.3298, 0.0]], "currents'_directions": {"[10-1]": [1.0, 0.0, 0.0], "[1-21]": [0.0, -1.0, 0.0]}, "atoms_A": [["Rh", 2.69, 1.553, 7.526], ["Rh", 1.345, 0.777, 9.683], ["Rh", 0.0, 0.0, 11.864], ["Rh", 2.69, 1.553, 14.069], ["Rh", 1.345, 0.777, 16.265], ["Rh", 0.0, 0.0, 18.463], ["Rh", 2.69, 1.553, 20.658], ["Rh", 1.345, 0.777, 22.856], ["Rh", 0.0, 0.0, 25.053], ["Rh", 2.69, 1.553, 27.247], ["Rh", 1.345, 0.777, 29.444], ["Rh", 0.0, 0.0, 31.642], ["Rh", 2.69, 1.553, 33.837], ["Rh", 1.345, 0.777, 36.035], ["Rh", 0.0, 0.0, 38.231], ["Rh", 2.69, 1.553, 40.436], ["Rh", 1.345, 0.777, 42.617], ["Rh", 0.0, 0.0, 44.774]], "their_moments_muB": [0.45, 0.24, -0.05, -0.05, 0.0, 0.02, 0.0, 0.0, 0.01, 0.01, 0.0, 0.0, 0.02, 0.0, -0.05, -0.05, 0.24, 0.45]}, "notes_on_the_results": {"doubts": ["It has moments in r²SCAN, unlike the bulk in these runs. r²SCAN tends to overestimate a metal's moments, so they may be too large or spurious.", "The methods differ by over half on the largest moment, which is part of their spread."]}, "run_times": ["r²SCAN relaxation of a bulk crystal, in VASP, 2 runs (1 atoms): 15 to 30 s each on 16 vCPUs (AMD EPYC).", "r²SCAN bands of a bulk crystal, in VASP (1 atoms): 231 s on 16 vCPUs (Intel Xeon).", "PBEsol relaxation of a bulk crystal, in VASP, 2 runs (1 atoms): 5 to 12 s each on 16 vCPUs (AMD EPYC).", "PBEsol bands of a bulk crystal, in VASP (1 atoms): 99 s on 16 vCPUs (AMD EPYC).", "RPBE relaxation of a bulk crystal, in VASP, 2 runs (1 atoms): 14 to 16 s each on 16 vCPUs (AMD EPYC).", "RPBE bands of a bulk crystal, in VASP (1 atoms): 103 s on 16 vCPUs (AMD EPYC).", "PBEsol bands with spin–orbit coupling of a bulk crystal, in VASP (1 atoms): 323 s on 16 vCPUs (AMD EPYC).", "PBEsol relaxation of a film, in VASP, 2 runs (18 atoms): 1,515 to 5,904 s each on 16 vCPUs (AMD EPYC, Intel Xeon).", "r²SCAN relaxation of a film, in VASP (18 atoms): 5,827 s on 16 vCPUs (AMD EPYC).", "single point or bands in VASP, with no result as it stopped with an error: 19,712 s on 16 vCPUs (AMD EPYC).", "r²SCAN single point of a film, in VASP, 3 runs (18 atoms): 4,392 to 35,612 s each on 16 vCPUs (AMD EPYC, Intel Xeon).", "relaxation in VASP, with no result as it passed its time limit: 43,204 s on 16 vCPUs (Intel Xeon).", "r²SCAN relaxation of a film, in VASP (18 atoms): 4,757 s on 32 vCPUs (Intel Xeon).", "r²SCAN bands of a film, in VASP (18 atoms): 7,553 s on 16 vCPUs (AMD EPYC).", "r²SCAN single point of a bulk crystal, in VASP (1 atoms): 71 s on 16 vCPUs (Intel Xeon).", "PBEsol bands of a film, in VASP (18 atoms): 2,637 s on 16 vCPUs (Intel Xeon).", "PBEsol single point of a film, in VASP (18 atoms): 1,793 s on 16 vCPUs (Intel Xeon).", "PBEsol single point of a bulk crystal, in VASP (1 atoms): 22 s on 16 vCPUs (AMD EPYC).", "RPBE bands of a film, in VASP (18 atoms): 3,489 s on 16 vCPUs (Intel Xeon).", "RPBE single point of a film, in VASP (18 atoms): 2,125 s on 16 vCPUs (AMD EPYC).", "RPBE single point of a bulk crystal, in VASP (1 atoms): 17 s on 16 vCPUs (AMD EPYC).", "PBEsol bands with spin–orbit coupling of a film, in VASP (18 atoms): 5,120 s on 16 vCPUs (AMD EPYC)."]}